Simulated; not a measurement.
{"material": "Ag(111) on PbO(001) (litharge structure)", "family": "metal films on oxides and halides", "design": {"metal": "Ag(111)", "substrate": "PbO(001)"}, "interface": "Ag(111) on PbO(001) (litharge structure)", "metal_structure": "fcc", "model": "A clean film on a clean face, at 0 K. It is strained to a common cell with at least six of its atoms to a layer, and never to a smaller one or a multiple of that, even where the two lattices match, so it usually meets the face at many different sites. The work of adhesion is the work to part them, or twice the metal's surface energy if that is less. The contact angle follows from it by the Young–Dupré equation.", "method": "r²SCAN+rVV10 with PAW at 450 eV, in the DFT code. The learned potential PET-MAD searched for the face's reconstruction and the film's placing, and DFT relaxed the lowest that it found, with the ceramic's lower half held and the film's outer layers rigid. There is no dipole correction. Each material's crystal and surface energy, and an insulator's band edges, were calculated once beforehand, and aren't among this design's timed runs.", "check_against_measurements": {"summary": "The work of adhesion was compared with published wetting, mostly read at second hand (Harding 1970, Ogino 1973, Li 1992, Gladkikh 2015, and others). Nearly all is of liquid drops, whose works were divided by 0.78, the median ratio of the liquids' measured tensions to the calculated surface energies. On 46 pairs, changes were 0.73 J/m² off, against 0.84 for predicting none, but changes of substrate alone were no better than predicting none, and Fe, Co and Ni on silica came out about 1 J/m² too low. So the least change is supported only for a change of metal. A single contact angle, fitted to all pairs, does better, at 0.60. Pairs that reacted in the laboratory were left out, though some are allowed here, such as Ti on MgO. The angle was not scored, and the height and the barrier are unchecked. Three pairs that were found later, on Y₂O₃ and BaTiO₃, were missed by 0.4 to 0.6 J/m², and leave those figures nearly as they are. Only 16 of the listed crystals were compared, so the rest are unchecked, as are films of Sb, Bi and compounds.", "properties": {"work of adhesion": {"bar": "missed, with an error in a change of 0.73 J/m² where at most 0.45 was allowed, and 73% of signs right where 80% were needed", "least_change_taken_as_resolved": "0.8 J/m²"}}, "failed": {"a work of adhesion's change between two substrates": "an error in a change of 0.68 J/m², against a bar of 0.45 and 0.60 for predicting no change"}}, "warnings": ["A barrier below about 1 eV may be no barrier at all, since r²SCAN's Fermi level stops near its own conduction edge, which lies up to 0.8 eV below HSE06's.", "There is no spin–orbit coupling, which weakens the bonds of metallic bismuth, and lowers the conduction edge of a compound of lead or bismuth."], "work_of_adhesion_J_per_m2": 0.58, "work_to_part_J_per_m2": 0.58, "work_to_part_before_sides_relax_J_per_m2": 0.6, "work_to_part_by_PET_MAD_J_per_m2": 0.35, "given_back_as_sides_relax_J_per_m2": {"film": 0.0, "ceramic": 0.02}, "contact_angle_degrees": 122, "metal_surface_energy_J_per_m2": 1.24, "ceramic_surface_energy_mean_of_both_faces_J_per_m2": 0.19, "first_layer_above_highest_ceramic_atom_angstrom": 2.86, "first_layer_to_nearest_ceramic_atom": {"Ag–Pb": {"least_angstrom": 2.93, "mean_angstrom": 3.3, "film_atoms": 15, "film_atoms_near_the_least": 8, "near_means_within_angstrom": 0.35}, "Ag–O": {"least_angstrom": 4.09, "mean_angstrom": 4.25, "film_atoms": 15, "film_atoms_near_the_least": 14, "near_means_within_angstrom": 0.35}}, "in_the_top_angstrom_of_a_cell_of_the_bare_face": "1 Pb", "area_angstrom2": 110.8, "film_principal_strains": [0.0332, -0.0058], "angle_as_laid_between_film_shortest_in_plane_bond_and_face_shortest_repeat_degrees": 5.2, "k_mesh": [3, 2, 1], "electron_barrier_with_HSE06_edges_eV": 0.69, "ceramic_HSE06_gap_on_its_mesh_eV": 1.89, "barrier_range_over_the_middle_atoms_eV": 0.11, "barrier_definition": "The bulk's HSE06 conduction edge, lined up on the electrostatic potential at the slab's middle atoms, less the slab's r²SCAN+rVV10 Fermi level. The range is the span of those atoms' line-ups. That span is between single sites of a thin, relaxed slab, and isn't the mean's error. In 173 test designs the innermost atoms alone moved the mean by at most about 0.25 eV.", "bulk_HSE06_and_r2SCAN_edges_seconds_on_16_CPUs": 52, "crystals": ["PbO is indexed in P4/nmm, with a = 3.979 Å, c = 5.008 Å, as DFT relaxed it. It started from the Crystallography Open Database's entry 9012701, which PET-MAD relaxed first."], "structure_relaxed_by_PET_MAD": {"cell_angstrom": [[3.979, 7.958, 0.0], [-11.937, 3.979, 0.0], [0.0, 0.0, 28.659]], "elements": ["Pb", "Pb", "Pb", "Pb", "Pb", "Pb", "Pb", "O", "O", "O", "O", "O", "O", "O", "O", "O", "O", "O", "O", "O", "O", "Pb", "Pb", "Pb", "Pb", "Pb", "Pb", "Pb", "Pb", "Pb", "Pb", "Pb", "Pb", "Pb", "Pb", "O", "O", "O", "O", "O", "O", "O", "O", "O", "O", "O", "O", "O", "O", "Pb", "Pb", "Pb", "Pb", "Pb", "Pb", "Pb", "Ag", "Ag", "Ag", "Ag", "Ag", "Ag", "Ag", "Ag", "Ag", "Ag", "Ag", "Ag", "Ag", "Ag", "Ag", "Ag", "Ag", "Ag", "Ag", "Ag", "Ag", "Ag", "Ag", "Ag", "Ag", "Ag", "Ag", "Ag", "Ag", "Ag", "Ag", "Ag", "Ag", "Ag", "Ag", "Ag", "Ag", "Ag", "Ag", "Ag", "Ag", "Ag", "Ag", "Ag", "Ag", "Ag", "Ag", "Ag", "Ag", "Ag", "Ag", "Ag", "Ag", "Ag", "Ag", "Ag", "Ag", "Ag", "Ag", "Ag"], "positions_angstrom": [[-7.959, 5.969, 5.5], [-7.959, 9.948, 5.5], [-3.98, 5.969, 5.5], [-3.98, 9.948, 5.5], [-0.001, 1.99, 5.5], [-0.001, 5.969, 5.5], [-3.98, 1.99, 5.5], [-7.96, 3.981, 6.695], [-7.96, 7.96, 6.695], [-3.981, 3.981, 6.695], [-3.981, 7.96, 6.695], [-0.002, 0.002, 6.695], [-0.002, 3.981, 6.695], [-0.002, 7.96, 6.695], [-5.97, 5.97, 6.697], [-5.97, 9.948, 6.697], [-1.992, 5.97, 6.697], [-5.97, 1.991, 6.697], [-9.949, 5.97, 6.697], [1.987, 5.97, 6.697], [-1.992, 1.991, 6.697], [-5.968, 3.979, 7.889], [-5.968, 7.958, 7.889], [-1.99, 3.979, 7.889], [-1.99, 7.958, 7.889], [-9.947, 3.979, 7.889], [1.989, 3.979, 7.889], [1.989, 7.958, 7.889], [-7.945, 5.948, 10.948], [-7.926, 9.944, 10.939], [-3.987, 5.946, 10.938], [-3.992, 9.947, 10.952], [0.015, 1.98, 10.921], [0.012, 5.97, 10.9], [-3.972, 1.991, 10.931], [-7.964, 3.971, 12.166], [-7.941, 7.95, 12.13], [-3.968, 3.967, 12.16], [-3.986, 7.942, 12.127], [0.016, -0.002, 12.138], [0.014, 3.982, 12.096], [0.009, 7.954, 12.113], [-5.967, 5.941, 12.158], [-5.964, 9.944, 12.184], [-1.98, 5.957, 12.104], [-1.992, 9.944, 12.127], [-9.942, 5.962, 12.135], [2.002, 5.973, 12.103], [-1.974, 1.986, 12.123], [-5.964, 3.952, 13.329], [-5.963, 7.936, 13.328], [-1.962, 3.975, 13.293], [-1.984, 7.938, 13.284], [-9.95, 3.991, 13.333], [-9.943, 7.968, 13.282], [1.998, 7.955, 13.292], [-6.077, 10.441, 16.093], [-4.739, 13.1, 16.11], [-7.67, 12.834, 16.101], [-10.59, 12.559, 16.118], [-3.423, 15.743, 16.094], [-6.347, 15.47, 16.121], [-9.267, 15.202, 16.109], [-12.181, 14.933, 16.107], [-3.161, 10.692, 16.103], [-5.013, 18.125, 16.096], [-7.936, 17.86, 16.116], [-10.863, 17.594, 16.101], [-1.828, 13.349, 16.107], [-9.521, 20.251, 16.13], [-0.506, 16.013, 16.098], [-4.526, 9.737, 18.441], [-3.199, 12.389, 18.46], [-6.115, 12.127, 18.47], [-9.031, 11.859, 18.463], [-1.871, 15.039, 18.466], [-4.789, 14.78, 18.453], [-7.706, 14.516, 18.444], [-10.62, 14.248, 18.458], [-13.544, 13.983, 18.461], [-3.458, 17.432, 18.44], [-6.376, 17.171, 18.459], [-9.298, 16.902, 18.459], [-12.216, 16.632, 18.455], [-7.973, 19.554, 18.461], [-10.892, 19.284, 18.462], [-2.972, 9.035, 20.806], [-1.646, 11.688, 20.806], [-4.563, 11.422, 20.806], [-7.481, 11.157, 20.806], [-0.319, 14.34, 20.806], [-3.237, 14.075, 20.806], [-6.155, 13.81, 20.806], [-9.073, 13.544, 20.806], [-11.991, 13.279, 20.806], [-1.911, 16.728, 20.806], [-4.829, 16.462, 20.806], [-7.746, 16.197, 20.806], [-10.664, 15.932, 20.806], [-6.42, 18.85, 20.806], [-9.338, 18.584, 20.806], [-5.978, 10.45, 23.159], [-4.652, 13.102, 23.159], [-7.57, 12.837, 23.159], [-10.487, 12.572, 23.159], [-3.326, 15.755, 23.159], [-6.243, 15.49, 23.159], [-9.161, 15.224, 23.159], [-12.079, 14.959, 23.159], [-3.06, 10.715, 23.159], [-4.917, 18.142, 23.159], [-7.835, 17.877, 23.159], [-10.753, 17.612, 23.159], [-1.734, 13.368, 23.159], [-9.426, 20.264, 23.159], [-0.408, 16.02, 23.159]]}, "structure_relaxed_by_DFT": {"cell_angstrom": [[3.979, 7.958, 0.0], [-11.937, 3.979, 0.0], [0.0, 0.0, 28.659]], "elements": ["Pb", "Pb", "Pb", "Pb", "Pb", "Pb", "Pb", "O", "O", "O", "O", "O", "O", "O", "O", "O", "O", "O", "O", "O", "O", "Pb", "Pb", "Pb", "Pb", "Pb", "Pb", "Pb", "Pb", "Pb", "Pb", "Pb", "Pb", "Pb", "Pb", "O", "O", "O", "O", "O", "O", "O", "O", "O", "O", "O", "O", "O", "O", "Pb", "Pb", "Pb", "Pb", "Pb", "Pb", "Pb", "Ag", "Ag", "Ag", "Ag", "Ag", "Ag", "Ag", "Ag", "Ag", "Ag", "Ag", "Ag", "Ag", "Ag", "Ag", "Ag", "Ag", "Ag", "Ag", "Ag", "Ag", "Ag", "Ag", "Ag", "Ag", "Ag", "Ag", "Ag", "Ag", "Ag", "Ag", "Ag", "Ag", "Ag", "Ag", "Ag", "Ag", "Ag", "Ag", "Ag", "Ag", "Ag", "Ag", "Ag", "Ag", "Ag", "Ag", "Ag", "Ag", "Ag", "Ag", "Ag", "Ag", "Ag", "Ag", "Ag", "Ag", "Ag", "Ag", "Ag"], "positions_angstrom": [[-7.959, 5.969, 5.5], [-7.959, 9.948, 5.5], [-3.98, 5.969, 5.5], [-3.98, 9.948, 5.5], [-0.001, 1.99, 5.5], [-0.001, 5.969, 5.5], [-3.98, 1.99, 5.5], [-7.96, 3.981, 6.695], [-7.96, 7.96, 6.695], [-3.981, 3.981, 6.695], [-3.981, 7.96, 6.695], [-0.002, 0.002, 6.695], [-0.002, 3.981, 6.695], [-0.002, 7.96, 6.695], [-5.97, 5.97, 6.697], [-5.97, 9.948, 6.697], [-1.992, 5.97, 6.697], [-5.97, 1.991, 6.697], [-9.949, 5.97, 6.697], [1.987, 5.97, 6.697], [-1.992, 1.991, 6.697], [-5.968, 3.979, 7.889], [-5.968, 7.958, 7.889], [-1.99, 3.979, 7.889], [-1.99, 7.958, 7.889], [-9.947, 3.979, 7.889], [1.989, 3.979, 7.889], [1.989, 7.958, 7.889], [-7.948, 5.951, 10.882], [-7.955, 9.936, 10.883], [-3.967, 5.971, 10.88], [-3.979, 9.953, 10.884], [0.007, 1.96, 10.843], [0.008, 5.964, 10.835], [-3.971, 2.01, 10.842], [-7.953, 3.974, 12.092], [-7.963, 7.945, 12.073], [-3.953, 3.983, 12.07], [-3.961, 7.96, 12.076], [-0.01, -0.012, 12.074], [0.009, 3.961, 11.999], [0.008, 7.968, 12.0], [-5.956, 5.963, 12.069], [-5.97, 9.942, 12.079], [-1.963, 5.968, 12.058], [-1.975, 9.963, 12.044], [-9.95, 5.944, 12.048], [1.979, 5.96, 12.059], [-1.982, 1.985, 12.024], [-5.948, 3.973, 13.263], [-5.963, 7.95, 13.265], [-1.957, 3.965, 13.227], [-1.955, 7.967, 13.226], [-9.953, 3.976, 13.267], [-9.965, 7.939, 13.226], [1.972, 7.963, 13.229], [-6.102, 10.469, 16.134], [-4.763, 13.108, 16.135], [-7.69, 12.856, 16.142], [-10.604, 12.558, 16.107], [-3.432, 15.748, 16.119], [-6.356, 15.5, 16.112], [-9.285, 15.235, 16.101], [-12.204, 14.932, 16.135], [-3.199, 10.7, 16.133], [-5.013, 18.141, 16.148], [-7.96, 17.876, 16.166], [-10.906, 17.601, 16.157], [-1.862, 13.336, 16.136], [-9.557, 20.253, 16.116], [-0.541, 16.02, 16.124], [-4.546, 9.741, 18.445], [-3.22, 12.39, 18.458], [-6.134, 12.136, 18.469], [-9.047, 11.868, 18.46], [-1.883, 15.043, 18.458], [-4.802, 14.791, 18.443], [-7.719, 14.533, 18.43], [-10.631, 14.252, 18.436], [-13.56, 13.98, 18.45], [-3.474, 17.431, 18.446], [-6.397, 17.169, 18.459], [-9.322, 16.9, 18.462], [-12.24, 16.626, 18.46], [-7.985, 19.568, 18.445], [-10.906, 19.299, 18.452], [-2.953, 9.027, 20.769], [-1.627, 11.679, 20.769], [-4.545, 11.414, 20.769], [-7.463, 11.149, 20.769], [-0.301, 14.332, 20.769], [-3.218, 14.067, 20.769], [-6.136, 13.801, 20.769], [-9.054, 13.536, 20.769], [-11.972, 13.271, 20.769], [-1.892, 16.719, 20.769], [-4.81, 16.454, 20.769], [-7.728, 16.189, 20.769], [-10.646, 15.923, 20.769], [-6.402, 18.841, 20.769], [-9.319, 18.576, 20.769], [-5.959, 10.441, 23.122], [-4.633, 13.094, 23.122], [-7.551, 12.829, 23.122], [-10.469, 12.563, 23.122], [-3.307, 15.746, 23.122], [-6.225, 15.481, 23.122], [-9.143, 15.216, 23.122], [-12.06, 14.951, 23.122], [-3.042, 10.707, 23.122], [-4.898, 18.134, 23.122], [-7.816, 17.869, 23.122], [-10.734, 17.603, 23.122], [-1.715, 13.359, 23.122], [-9.408, 20.256, 23.122], [-0.389, 16.012, 23.122]]}, "notes_on_the_results": {"warnings": ["The ceramic's top, from which the height is taken, is at its highest Pb, and 0.34 Å above the bare face's. Of the atoms in its outer 1 Å, 7 of 7 Pb have risen by 0.30 to 0.34 Å and 14 of 14 O have risen by 0.26 to 0.36 Å.", "The ceramic itself would cleave for less than the work of adhesion, at 0.38 J/m²."]}, "run_times": ["search of a film's placings with PET-MAD (116 atoms): 40 s on 16 vCPUs (Intel Xeon).", "r²SCAN+rVV10 relaxation of a slab, 5 runs (56 to 116 atoms): 37 to 495 s each on 16 vCPUs (AMD EPYC, Intel Xeon).", "r²SCAN+rVV10 levels of a slab (116 atoms): 104 s on 16 vCPUs (AMD EPYC)."]}